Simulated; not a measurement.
{"formula": "K3InCl6", "space_group": "P2_1/c", "property": "orbital make-up of the electronic states", "method": {"name": "r²SCAN+rVV10, with Löwdin's projections of the states", "program": "our DFT code", "known_error": "In our tests on 61 crystals, our DFT code and VASP agreed within 0.05 eV on a centre and 1 point on a share nine times in ten, but another choice of orbitals often changes a share by 10 to 60% of itself, and typically moves a centre by 0.1 eV, or by 0.3 for an early metal's d and 0.7 for a metal's p."}, "notes": ["Our DFT code projects the states on free atoms' orbitals, made orthogonal by Löwdin's method, and our own script averages over energy, so counts and shares are approximate.", "A shell's centre is the mean energy of the middle 80% of its filled states, over all its element's atoms, and its marks are the means around their 10% and 90% points. Its count includes its share of the bonds, so a formally empty shell has one too.", "Energies are from the valence-band top, and states are counted down to −17 eV. A shell may have gaps between its marks, so its centre is a mean and needn't be a level. Weight in a distant band can pull a mark far out, and the centre too.", "The shares of the highest filled and the lowest empty state are means over any states that are degenerate with them. Those within 0.3 eV can differ, since a flatter band nearby can outweigh that state.", "The rest of the states lies in shells that aren't named, such as most elements' outer s, or in no orbital, as between the atoms. Most metals' empty p shells aren't projected on, so their neighbours' counts and shares take in part of that weight.", "These states are calculated without spin–orbit coupling, which would split In 5p.", "The remaining notes are on the crystal's structure and ground state.", "The gap of a halide in r²SCAN+rVV10 is typically 25 to 35% too narrow, by our tests."], "caution": "The crystal's structure or ground state is in some doubt; see the notes after the results.", "structure": {"cell": {"a": 12.704, "b": 7.592, "c": 12.062, "beta": 108.43}, "sites": [["K", "4e", 0.0934, 0.0579, 0.3543], ["K", "4e", 0.317, 0.5664, 0.2634], ["K", "4e", 0.3184, 0.0723, 0.1148], ["In", "2a", 0, 0, 0], ["In", "2d", 0.5, 0, 0.5], ["Cl", "4e", 0.0971, 0.2158, 0.5995], ["Cl", "4e", 0.122, 0.5007, 0.3749], ["Cl", "4e", 0.1349, 0.6781, 0.6566], ["Cl", "4e", 0.3469, 0.2111, 0.3923], ["Cl", "4e", 0.3475, 0.7061, 0.006], ["Cl", "4e", 0.4993, 0.6378, 0.8074]], "relaxed_in": "r²SCAN+rVV10", "starting_structure": "a measured one from the Crystallography Open Database"}, "values": {"filled_shells": {"K 3p": {"electrons_per_atom": 6.0, "centre_eV": -11.27, "lower_mark_eV": -11.4, "upper_mark_eV": -11.2}, "In 5s": {"electrons_per_atom": 0.8, "centre_eV": -5.77, "lower_mark_eV": -14.0, "upper_mark_eV": -4.3}, "In 5p": {"electrons_per_atom": 1.4, "centre_eV": null, "lower_mark_eV": null, "upper_mark_eV": -2.1}, "Cl 3p": {"electrons_per_atom": 5.6, "centre_eV": -1.1, "lower_mark_eV": -2.7, "upper_mark_eV": -0.3}}, "shares_within_0.3_eV_of_the_valence_band_top_percent": {"Cl 3p": 99, "the rest": 1}, "shares_within_0.3_eV_of_the_conduction_band_bottom_percent": {"In 5s": 47, "Cl 3p": 31, "the rest": 22}, "shares_of_the_highest_filled_state_percent": {"Cl 3p": 99, "the rest": 1}, "shares_of_the_lowest_empty_state_percent": {"In 5s": 43, "Cl 3p": 26, "the rest": 31}}, "ground_state": {"method": "r²SCAN+rVV10", "program": "our DFT code", "energy_above_hull_meV_per_atom": 0, "magnetic_order": "none"}, "notes_on_the_results": {"notes": ["Part of In 5p lies far down, among the s bands, which pull its lower mark down to −13.6 eV, and can pull its centre too, which comes out at −6.89 eV, so neither is given as a value.", "The highest energy at which K 3p holds most of the states is −11.08 eV, and the next band begins 6.40 eV above that.", "The remaining notes are on the crystal's structure and ground state.", "Learned potentials relaxed some other structures of this formula and put them higher, and DFT didn't calculate them, so one may still be lower."]}, "run_times": {"this_property": ["Our DFT code, r²SCAN+rVV10 single point with density of states (40 atoms, 36 k-points, 200-point k-mesh for the density of states): 3.1 min on 16 vCPUs (AMD EPYC)."]}}